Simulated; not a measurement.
{"material": "amorphous Hf₀.₇In₀.₃O₁.₈₅ on 4H-SiC", "family": "amorphous insulators on GaN and silicon carbide", "design": {"channel": "4H-SiC", "host": "Hf", "guest": "In", "share": 0.3, "nitrogen": 0}, "what": "one cell of amorphous Hf₀.₇In₀.₃O₁.₈₅", "formula": "Hf28In12O74", "method": "Quenched from the melt with the learned potential PET-MAD, which also gave the vibrations, and relaxed with its cell in r²SCAN (our DFT code). The gap with vibrations is from one snapshot, so its difference from the gap at rest is noisy. A gap is at Γ. It passes over one filled level for every 20 anions, and up to as many empty ones that are spread over fewer than ten atoms. The optical permittivity is from r²SCAN in VASP.", "check_against_measurements": {"summary": "Barriers for holes were compared with 18 photoemission values from three groups, mostly of simple oxides on GaN. A change of insulator within one group's values was 0.63 eV off, against 1.03 eV for predicting no change, but among the metal oxides alone it was hardly better than predicting no change. Barriers for electrons failed the same check (1.6 eV off, no better than no change), and oxynitrides, the interface's own dipole and the other properties are unchecked.", "properties": {"barrier for holes": {"bar": "missed, with an error in a change of 0.63 eV, where 0.5 was allowed and predicting no change gives 1.03", "least_change_taken_as_resolved": "0.65 eV"}}, "failed": {"barrier for electrons": "an error in a change of 1.63 eV, against a bar of 0.50 and 1.60 for predicting no change"}}, "known_limit": "Against 12 measured cases on GaN and SiC, ten of this method's conduction edges were within about 0.8 eV, as often high as low. MgO's was about 3 eV too low, and that of an oxide of Al and Ti 1.5 eV too high. So a change in the barrier for electrons between insulators was no better than predicting none.", "caveats": ["By our own rule, a cell is partly crystallised if its cations' strongest Bragg peak is over half a perfect crystal's. Glassy ones have 0.15 to 0.4 of it, and some lie between.", "The hybrid's gaps of these glasses can miss those of real films by about 2 eV either way. Silica's is 9.9 eV against a measured 8.9 (Afanas'ev and Stesmans, 2000), and MgO's barriers on GaN are 2.3 eV for holes and 0.1 for electrons, against a measured 1.2 and 2.8 (Supardan and colleagues, 2019)."], "quench_ps": 14.4, "partly_crystallised": false, "density_g_cm3": 8.504, "optical_permittivity_zz": 4.231, "gap_ev": {"r2scan": 3.252, "hse06": 4.25, "dielectric_dependent_pbe0": 4.868, "dielectric_dependent_pbe0_with_vibrations": 4.456}, "cations": {"Hf": {"anions_around": 6.643, "median_bond_angstrom": 2.126}, "In": {"anions_around": 5.5, "median_bond_angstrom": 2.16}}, "largest_force_left_ev_angstrom": 0.049, "structure_from_learned_potential": {"lattice_angstrom": [[11.417, 0.0, 0.0], [0.0, 11.417, 0.0], [0.0, 0.0, 11.417]], "sites_fractional": [["O", 0.7777, 0.7991, 0.9503], ["O", 0.5102, 0.9468, 0.9909], ["O", 0.1789, 0.1793, 0.4957], ["Hf", 0.4212, 0.8695, 0.7946], ["Hf", 0.2165, 0.2175, 0.1265], ["O", 0.4302, 0.071, 0.4402], ["O", 0.7655, 0.5271, 0.9758], ["Hf", 0.3563, 0.8205, 0.3014], ["Hf", 0.5453, 0.5928, 0.8308], ["O", 0.3017, 0.9955, 0.8808], ["Hf", 0.5718, 0.3057, 0.7384], ["O", 0.219, 0.4591, 0.3774], ["O", 0.0446, 0.3537, 0.5378], ["Hf", 0.3867, 0.4529, 0.3025], ["Hf", 0.4436, 0.1502, 0.2807], ["Hf", 0.0684, 0.1996, 0.6399], ["In", 0.2706, 0.0179, 0.5189], ["O", 0.5559, 0.9844, 0.7507], ["Hf", 0.4407, 0.682, 0.5352], ["O", 0.0187, 0.1143, 0.7996], ["O", 0.296, 0.2783, 0.2849], ["O", 0.9732, 0.3761, 0.3339], ["In", 0.0555, 0.3437, 0.9255], ["Hf", 0.8472, 0.1698, 0.8033], ["O", 0.9089, 0.0686, 0.1633], ["O", 0.8998, 0.9411, 0.3774], ["O", 0.5293, 0.4631, 0.6734], ["Hf", 0.8722, 0.9337, 0.0463], ["O", 0.5031, 0.3177, 0.3694], ["In", 0.2905, 0.17, 0.8178], ["O", 0.2256, 0.8274, 0.1581], ["O", 0.6237, 0.6129, 0.5268], ["O", 0.8134, 0.0196, 0.9055], ["O", 0.0942, 0.1751, 0.2669], ["O", 0.3806, 0.537, 0.895], ["In", 0.177, 0.6287, 0.3766], ["Hf", 0.9242, 0.7561, 0.3332], ["O", 0.6594, 0.7483, 0.2032], ["O", 0.9779, 0.4923, 0.8532], ["O", 0.5586, 0.5194, 0.2976], ["O", 0.5782, 0.7862, 0.8447], ["O", 0.4339, 0.2623, 0.8439], ["O", 0.5068, 0.7679, 0.3931], ["Hf", 0.6032, 0.8057, 0.0516], ["O", 0.7895, 0.7459, 0.45], ["O", 0.542, 0.6395, 0.0084], ["O", 0.9383, 0.6652, 0.7165], ["O", 0.4411, 0.7909, 0.1411], ["O", 0.0617, 0.6473, 0.2386], ["O", 0.7339, 0.4286, 0.4046], ["In", 0.4445, 0.3486, 0.0006], ["Hf", 0.8623, 0.6324, 0.891], ["O", 0.8723, 0.5004, 0.5726], ["O", 0.3458, 0.7822, 0.9387], ["In", 0.0875, 0.9903, 0.2483], ["O", 0.1282, 0.3321, 0.7483], ["O", 0.1961, 0.6248, 0.9995], ["O", 0.0079, 0.9203, 0.6372], ["O", 0.7256, 0.9424, 0.1409], ["Hf", 0.346, 0.9387, 0.0557], ["Hf", 0.7564, 0.0411, 0.2927], ["O", 0.3736, 0.4595, 0.124], ["Hf", 0.8572, 0.9766, 0.5545], ["O", 0.7609, 0.0561, 0.6882], ["O", 0.415, 0.5222, 0.4756], ["O", 0.2063, 0.9266, 0.3735], ["O", 0.3896, 0.1879, 0.1051], ["O", 0.8087, 0.2081, 0.3396], ["O", 0.8147, 0.3769, 0.1499], ["O", 0.2086, 0.8091, 0.7474], ["O", 0.4248, 0.6926, 0.7151], ["O", 0.0702, 0.3551, 0.1126], ["Hf", 0.3691, 0.6354, 0.0651], ["Hf", 0.0149, 0.4724, 0.6822], ["Hf", 0.6643, 0.6534, 0.3379], ["In", 0.1113, 0.9547, 0.8093], ["O", 0.1904, 0.048, 0.0984], ["O", 0.833, 0.6181, 0.2761], ["Hf", 0.58, 0.4347, 0.4997], ["In", 0.946, 0.506, 0.1846], ["O", 0.2894, 0.7386, 0.4676], ["Hf", 0.8517, 0.3272, 0.5005], ["O", 0.6908, 0.008, 0.4623], ["Hf", 0.7076, 0.9117, 0.8024], ["O", 0.9761, 0.85, 0.1819], ["O", 0.2073, 0.078, 0.6855], ["O", 0.0335, 0.7065, 0.461], ["Hf", 0.0908, 0.7414, 0.0758], ["In", 0.2531, 0.638, 0.8165], ["O", 0.7724, 0.8351, 0.6615], ["Hf", 0.7879, 0.6573, 0.6099], ["O", 0.9265, 0.1413, 0.5387], ["O", 0.2157, 0.2614, 0.9563], ["O", 0.6015, 0.3231, 0.0952], ["O", 0.4958, 0.1869, 0.6336], ["O", 0.6876, 0.3141, 0.5868], ["O", 0.3283, 0.6355, 0.2553], ["O", 0.0312, 0.8668, 0.9557], ["In", 0.0825, 0.7523, 0.6277], ["O", 0.7171, 0.6137, 0.7656], ["O", 0.9539, 0.6356, 0.0418], ["O", 0.6932, 0.241, 0.8482], ["Hf", 0.5464, 0.0375, 0.5746], ["Hf", 0.1333, 0.3082, 0.3856], ["Hf", 0.7305, 0.362, 0.9834], ["O", 0.8894, 0.2667, 0.9534], ["O", 0.3927, 0.9858, 0.2292], ["O", 0.1558, 0.5808, 0.6694], ["In", 0.6687, 0.3298, 0.2633], ["O", 0.5846, 0.426, 0.8875], ["O", 0.9048, 0.3004, 0.6939], ["O", 0.6117, 0.1351, 0.2535], ["O", 0.4082, 0.9149, 0.6094], ["In", 0.9338, 0.2456, 0.1954]]}, "structure_after_r2scan": {"lattice_angstrom": [[11.625, 0.228, 0.092], [0.228, 11.063, -0.098], [0.092, -0.098, 11.485]], "sites_fractional": [["O", 0.7695, 0.7953, 0.9491], ["O", 0.5384, 0.9453, 0.9896], ["O", 0.163, 0.1591, 0.4819], ["Hf", 0.4252, 0.873, 0.7842], ["Hf", 0.2186, 0.223, 0.1131], ["O", 0.4167, 0.0658, 0.4368], ["O", 0.7691, 0.529, 0.9811], ["Hf", 0.3606, 0.8168, 0.298], ["Hf", 0.5447, 0.592, 0.819], ["O", 0.3252, 0.0158, 0.8739], ["Hf", 0.5861, 0.3005, 0.7401], ["O", 0.215, 0.458, 0.3859], ["O", 0.0409, 0.3436, 0.5369], ["Hf", 0.3814, 0.457, 0.3047], ["Hf", 0.4368, 0.1496, 0.2802], ["Hf", 0.0618, 0.1771, 0.6341], ["In", 0.264, 0.9985, 0.5167], ["O", 0.5501, 0.9997, 0.7413], ["Hf", 0.4411, 0.6943, 0.536], ["O", 0.0364, 0.1158, 0.8212], ["O", 0.2907, 0.2785, 0.2751], ["O", 0.9715, 0.3689, 0.3322], ["In", 0.0553, 0.3316, 0.9163], ["Hf", 0.8597, 0.1634, 0.8206], ["O", 0.8716, 0.0743, 0.1558], ["O", 0.8785, 0.9415, 0.3849], ["O", 0.5279, 0.4603, 0.6784], ["Hf", 0.8692, 0.923, 0.0547], ["O", 0.495, 0.3104, 0.3703], ["In", 0.2917, 0.1984, 0.7908], ["O", 0.2307, 0.8301, 0.1453], ["O", 0.617, 0.6142, 0.5362], ["O", 0.8126, 0.0148, 0.9169], ["O", 0.096, 0.1686, 0.2478], ["O", 0.3833, 0.5369, 0.8921], ["In", 0.1743, 0.6369, 0.3899], ["Hf", 0.9246, 0.7631, 0.3431], ["O", 0.6473, 0.6959, 0.1973], ["O", 0.9848, 0.4901, 0.8507], ["O", 0.5507, 0.5109, 0.3103], ["O", 0.5784, 0.7848, 0.8134], ["O", 0.4463, 0.254, 0.8374], ["O", 0.507, 0.7707, 0.3892], ["Hf", 0.6161, 0.7889, 0.0626], ["O", 0.7839, 0.7413, 0.4554], ["O", 0.5411, 0.6409, 0.9938], ["O", 0.9321, 0.6702, 0.7193], ["O", 0.4475, 0.7954, 0.1374], ["O", 0.0652, 0.6463, 0.2454], ["O", 0.7265, 0.4423, 0.406], ["In", 0.4477, 0.3433, 0.9958], ["Hf", 0.8618, 0.63, 0.8913], ["O", 0.8768, 0.5008, 0.5748], ["O", 0.3549, 0.7964, 0.9349], ["In", 0.1227, 0.9806, 0.2247], ["O", 0.1419, 0.3172, 0.7356], ["O", 0.2027, 0.629, 0.9935], ["O", 0.0053, 0.9516, 0.6205], ["O", 0.7339, 0.9037, 0.1656], ["Hf", 0.3736, 0.9536, 0.0465], ["Hf", 0.7499, 0.0392, 0.2951], ["O", 0.38, 0.4606, 0.1236], ["Hf", 0.8447, 0.9852, 0.5603], ["O", 0.7652, 0.0658, 0.7041], ["O", 0.4109, 0.5257, 0.481], ["O", 0.2084, 0.9147, 0.3663], ["O", 0.3893, 0.1731, 0.095], ["O", 0.7952, 0.214, 0.3397], ["O", 0.8078, 0.3825, 0.1573], ["O", 0.1948, 0.8178, 0.7621], ["O", 0.4125, 0.6896, 0.7145], ["O", 0.0662, 0.3558, 0.1066], ["Hf", 0.3721, 0.6408, 0.0559], ["Hf", 0.0193, 0.4682, 0.6781], ["Hf", 0.6735, 0.6351, 0.3478], ["In", 0.1439, 0.9696, 0.8683], ["O", 0.1876, 0.0518, 0.0607], ["O", 0.8418, 0.6225, 0.2803], ["Hf", 0.57, 0.4295, 0.5036], ["In", 0.9459, 0.5063, 0.1797], ["O", 0.2909, 0.744, 0.4703], ["Hf", 0.8501, 0.3291, 0.4946], ["O", 0.6803, 0.0197, 0.4717], ["Hf", 0.6964, 0.9242, 0.8097], ["O", 0.9853, 0.861, 0.1946], ["O", 0.2151, 0.0747, 0.68], ["O", 0.0305, 0.721, 0.4733], ["Hf", 0.0934, 0.7345, 0.0852], ["In", 0.2529, 0.6365, 0.8094], ["O", 0.7729, 0.8412, 0.67], ["Hf", 0.7825, 0.6583, 0.6163], ["O", 0.9108, 0.1511, 0.5338], ["O", 0.2287, 0.282, 0.9504], ["O", 0.5989, 0.319, 0.0969], ["O", 0.5003, 0.2088, 0.6139], ["O", 0.6969, 0.3192, 0.5882], ["O", 0.3246, 0.6379, 0.2549], ["O", 0.0293, 0.8665, 0.9715], ["In", 0.066, 0.7727, 0.6466], ["O", 0.7209, 0.6008, 0.769], ["O", 0.9524, 0.6429, 0.0432], ["O", 0.705, 0.241, 0.8553], ["Hf", 0.5342, 0.0432, 0.5652], ["Hf", 0.1294, 0.3027, 0.3821], ["Hf", 0.7286, 0.3631, 0.9914], ["O", 0.8922, 0.2662, 0.9684], ["O", 0.3743, 0.9904, 0.2257], ["O", 0.1492, 0.5857, 0.6693], ["In", 0.6606, 0.3327, 0.2645], ["O", 0.5881, 0.4247, 0.8885], ["O", 0.9212, 0.2926, 0.7121], ["O", 0.6009, 0.1204, 0.2511], ["O", 0.4136, 0.9004, 0.6017], ["In", 0.9297, 0.2424, 0.19]]}, "run_times": ["r²SCAN and HSE06 on the channel's crystal in our DFT code (8 atoms): 8 s on 16 vCPUs (Intel Xeon).", "melt, quench and vibrations of the glass with PET-MAD, 6 runs (114 atoms): 968 to 2,428 s each on 4 vCPUs (AMD EPYC, Intel Xeon).", "r²SCAN relaxation of the glass in our DFT code, 6 runs (114 atoms): 215 to 693 s each on 16 vCPUs (AMD EPYC, Intel Xeon).", "levels of the glass in our DFT code, once with HSE06 and twice with dielectric-dependent PBE0, 6 runs (114 atoms): 600 to 2,078 s each on 16 vCPUs (AMD EPYC, Intel Xeon).", "melt and quench of the insulator on the channel with PET-MAD, 10 runs (277 atoms): 1,181 to 1,720 s each on 16 vCPUs (AMD EPYC).", "r²SCAN relaxation of the stack in our DFT code, 10 runs (373 atoms): 213 to 654 s each on 16 vCPUs (AMD EPYC, Intel Xeon)."]}